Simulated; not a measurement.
{"formula": "Be2SnGeAs4", "space_group": "I-4", "property": "Raman spectrum", "method": {"name": "harmonic modes at Γ, from force constants, Born charges and Raman tensors by perturbation theory in r²SCAN, with Placzek's formula for a powder's areas at 532 nm and 300 K, off resonance", "program": "The DFT code, with our own scripts for the modes, their symmetries and their areas", "known_error": "In our tests on 40 insulators, half of 110 measured Raman lines were met within 1.4%, and nine in ten within 7%; the line of largest area was the one that is measured strongest in 8 of 10 crystals (whose spectra we took from memory), and no efficiency was set against a measured one."}, "notes": ["Strongest means of largest area. Widths aren't calculated, and a narrow line may stand taller.", "Only a few kinds of bond are examined in naming a mode's motion, so it may also stretch others.", "The values leave out spin–orbit coupling.", "The remaining notes are on the crystal's structure and ground state.", "With spin–orbit coupling a gap in r²SCAN is usually too narrow, so it needn't be nearer the real one than the gap without."], "caution": "Some of these results are doubtful; see the notes after them.", "values": {"lines_allowed_by_symmetry": 15, "strongest_line_cm-1": 197, "strongest_line_percent_of_area": 23, "strongest_line_efficiency_1e-9_per_cm_per_sr": 8300, "total_efficiency_1e-9_per_cm_per_sr": 35000, "lines": [{"frequency_cm-1": 92, "symmetry": "E", "area_percent_of_strongest": "<1", "kinetic_energy_and_motion": "As 49%, Sn 31%, Ge 18%"}, {"frequency_cm-1": 122, "symmetry": "B", "area_percent_of_strongest": 19, "kinetic_energy_and_motion": "As 47%, Sn 45%"}, {"frequency_cm-1": 142, "symmetry": "B", "area_percent_of_strongest": 17, "kinetic_energy_and_motion": "As 64%, Ge 30%"}, {"frequency_cm-1": 145, "symmetry": "E", "area_percent_of_strongest": 32, "kinetic_energy_and_motion": "As 84%"}, {"frequency_cm-1": 187, "symmetry": "A", "area_percent_of_strongest": 47, "kinetic_energy_and_motion": "As 100%"}, {"frequency_cm-1": 197, "symmetry": "A", "area_percent_of_strongest": 100, "kinetic_energy_and_motion": "As 100%"}, {"frequency_cm-1": 219, "symmetry": "A", "area_percent_of_strongest": 3, "kinetic_energy_and_motion": "As 100%"}, {"frequency_cm-1": 236, "symmetry": "E", "area_percent_of_strongest": 9, "kinetic_energy_and_motion": "As 56%, Sn 41%"}, {"frequency_cm-1": 244, "symmetry": "B", "area_percent_of_strongest": 32, "kinetic_energy_and_motion": "As 65%, Sn 30%"}, {"frequency_cm-1": 256, "symmetry": "B", "area_percent_of_strongest": 27, "kinetic_energy_and_motion": "As 52%, Ge 47%"}, {"frequency_cm-1": 258, "symmetry": "E", "area_percent_of_strongest": 18, "kinetic_energy_and_motion": "Ge 58%, As 39%"}, {"frequency_cm-1": 455, "symmetry": "E", "area_percent_of_strongest": 25, "kinetic_energy_and_motion": "Be 96%; stretches Be–As"}, {"frequency_cm-1": 497, "symmetry": "E", "area_percent_of_strongest": 74, "kinetic_energy_and_motion": "Be 92%; stretches Be–As"}, {"frequency_cm-1": 507, "symmetry": "B", "area_percent_of_strongest": 11, "kinetic_energy_and_motion": "Be 92%; stretches Be–As"}, {"frequency_cm-1": 540, "symmetry": "B", "area_percent_of_strongest": 13, "kinetic_energy_and_motion": "Be 94%; stretches Be–As"}], "optical_modes_by_where_symmetry_allows_them": {"Raman": "3A", "Raman and infrared": "6B + 6E"}, "mean_electronic_permittivity": 11.37}, "structure": {"cell": {"a": 5.509, "c": 11.079}, "sites": [["Be", "2a", 0, 0, 0], ["Be", "2c", 0, 0.5, 0.25], ["Sn", "2b", 0, 0, 0.5], ["Ge", "2d", 0, 0.5, 0.75], ["As", "8g", 0.21, 0.2363, 0.1298]], "relaxed_in": "r²SCAN", "starting_structure": "a calculated one from the Open Quantum Materials Database"}, "ground_state": {"method": "r²SCAN", "program": "dft", "energy_above_hull_meV_per_atom": 11, "magnetic_order": "none"}, "notes_on_the_results": {"notes": ["The line at 497 cm⁻¹ is 74% as strong as the strongest, so the calculation's error could make them change places.", "In the vibration at 197 cm⁻¹, with the largest move of an atom taken as 0.1 Å, the first-order changes of length include −0.01 to +0.08 Å for Be–As (2.26 to 2.29 Å long, and changing most at 2.26), −0.02 Å for Ge–As (2.45 Å long) and −0.08 Å for Sn–As (2.59 Å long).", "For the three strongest lines, the sites with at least 15% of the kinetic energy are: As (100%) in the A line at 197 cm⁻¹; Be1 (67%) and Be2 (24%) in the E line at 497 cm⁻¹; As (100%) in the A line at 187 cm⁻¹. An element's sites are numbered in the structure's order.", "With a least direct gap of only 1.23 eV in r²SCAN, the Raman strengths are rough, and in our test a gap of 1.2 eV gave ZnO the wrong strongest line. They grow fast as a gap narrows, so any error in the gap shows in them, and a laser of 2.33 eV that is near the real gap, or above it, gives other strengths, by resonance.", "Polar modes are given at their transverse frequencies, with only the Raman area that is scattered within about 15 cm⁻¹ of those. Their longitudinal and oblique waves scatter at other frequencies, up to 546 cm⁻¹, and are left out of the lines, the total and the shares.", "A separate calculation of its harmonic spectrum, by frozen waves, found no imaginary mode at its own wavevectors.", "The remaining notes are on the crystal's structure and ground state.", "At its size, the gap in r²SCAN is typically 20 to 40% too narrow, by our tests, and can be under half the real one."]}, "run_times": {"this_property": ["r²SCAN DFPT Γ-point phonons, permittivity and Born charges with their ground state (8 atoms, 128 k-points, 432-point k-mesh for the density and further k-points of its own for the field's response): 59 s on 16 vCPUs (AMD EPYC).", "r²SCAN DFPT Raman tensors and χ⁽²⁾ with their ground state (8 atoms, 4×4×4 k-mesh, 11×11×11 k-mesh for the density and further k-points of its own for the field's response): 8.2 min on 16 vCPUs (AMD EPYC).", "Together these used 2.4 vCPU-hours."]}}